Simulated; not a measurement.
{"formula": "Na2PbV2O7", "space_group": "R32", "property": "relaxed structure and formation energy", "method": {"name": "r²SCAN", "program": "dft", "known_error": "On oxides and halides in our tests, it missed measured formation enthalpies by 0.07 eV per atom and volumes by 1% on average. Its competing phases and elements may have used any of our builds. Put on one zero, their energies agreed within 0.13 meV per atom in nine of ten, but about one magnetic run in fifty ended in another state."}, "notes": ["The values with spin–orbit coupling rest on a further run, with no atom moved. All the others leave it out. In our tests on four compounds of Pb, formation energies lay 0.12 eV per atom below measured enthalpies on average without the coupling, and 0.03 below with it.", "The hull is built from a list of measured and predicted phases of these elements, in the same method. Most of those were relaxed by a learned potential and then loosely by DFT, which in a few left the potential's cell as it was.", "In our tests the cohesive energies of 22 transition metals missed by 0.4 eV per atom on average, and a compound carries its elements' errors in proportion.", "Without spin–orbit coupling, which lowers free atoms of Tl, Pb, Bi and Po, the cohesive energy is too high.", "A label such as O1 counts that element's sites, in the structure's order.", "The formation energy is relative to bcc Na, fcc Pb, bcc V and O₂ molecules.", "Our list of phases has no other structure of this formula, so none was compared.", "In a chromate or an alkali metal's vanadate, the gap in r²SCAN can be too wide, as four were by 15 to 23% in our tests.", "With spin–orbit coupling a gap in r²SCAN is usually too narrow, so it needn't be nearer the real one than the gap without."], "structure": {"cell": {"a": 5.83, "c": 22.976}, "sites": [["Na", "6c", 0, 0, 0.2656], ["Pb", "3a", 0, 0, 0], ["V", "6c", 0, 0, 0.4225], ["O", "3b", 0, 0, 0.5], ["O", "18f", 0.0255, 0.2846, 0.6023]], "relaxed_in": "r²SCAN", "before_relaxation": {"source": "a calculated one from the Alexandria database", "space_group": "R32", "cell": {"a": 5.895, "c": 23.423}, "sites": [["Na", "6c", 0, 0, 0.2618], ["Pb", "3a", 0, 0, 0], ["V", "6c", 0, 0, 0.4227], ["O", "3b", 0, 0, 0.5], ["O", "18f", 0.0264, 0.2876, 0.6021]]}}, "values": {"formation_energy_eV_per_atom": -2.247, "energy_above_hull_meV_per_atom": 76, "cohesive_energy_eV_per_atom": 5.1, "band_gap_eV": 3.24, "gap_is_direct": false, "least_direct_gap_eV": 3.37, "density_g_per_cm3": 3.44, "volume_Å3_per_atom": 18.79, "magnetic_order": "none", "formation_energy_with_spin_orbit_eV_per_atom": -2.218, "band_gap_with_spin_orbit_eV": 3.13, "least_direct_gap_with_spin_orbit_eV": 3.3, "dimensions_of_bonding": 3, "is_polar": false, "nearest_neighbours_Å": {"V–O": 1.69, "Na–O": 2.25, "Pb–O": 2.52}, "neighbours": {"Na": "3 O at 2.25 Å [NaO₃ trigonal plane]", "Pb": "6 O at 2.52 Å [distorted PbO₆ trigonal prism]", "V": "4 O (3 at 1.69 and 1 at 1.78 Å) [VO₄ tetrahedron]", "O1": "2 V at 1.78 Å (180° apart)", "O2": "1 V at 1.69 Å, 1 Na at 2.25 Å and 1 Pb at 2.52 Å"}, "shortest_distances_of_other_pairs_Å": {"Na–V": 3.4, "V–V": 3.56, "Na–Pb": 3.71, "Pb–V": 3.94}, "lowest_mixture_of_other_formulas": [{"formula": "NaPb4V3O12", "space_group": "P6_3", "share_of_atoms": 0.417, "formation_energy_eV_per_atom": -2.13, "structure_is_from": "the Materials Project"}, {"formula": "NaVO3", "space_group": "C2/c", "share_of_atoms": 0.312, "formation_energy_eV_per_atom": -2.502, "structure_is_from": "the Materials Project"}, {"formula": "Na4V2O7", "space_group": "C2/c", "share_of_atoms": 0.271, "formation_energy_eV_per_atom": -2.414, "structure_is_from": "the Materials Project"}], "energy_above_that_mixture_meV_per_atom": 76}, "notes_on_the_results": {"notes": ["DFT reaches this structure both by itself and after a learned potential has taken the relaxation's first steps. No distortion of lower symmetry was looked for, except any that an order of spins or orbitals brings, so the crystal may be unstable against one.", "Through its 3 O, Na shares corners with 3 Pb and 3 V. Through its 6 O, Pb shares corners with 6 Na and 6 V. Through its 4 O, V shares corners with 3 Na, 3 Pb and 1 V (V–O–V 180°).", "No moments survive from a start with parallel spins.", "The band gap is indirect, from the zone-boundary point k = (0, 0, 1.5) to the zone-boundary point k = (0.5, 0, 0.5). The least direct gap lies at a point near k = (0.11, 0, 0.78). Here k is in the reciprocal axes of the conventional cell."]}, "run_times": {"relaxation_and_ground_state": ["r²SCAN single point, 4 runs (12 atoms): from 7 s (36 k-points) to 25 s (196 k-points) on 4 vCPUs (Intel Xeon), summing to 65 s.", "r²SCAN relaxation, 2 runs (12 atoms): 17 s (36 k-points, 6 steps) and 26 s (49 k-points, 9 steps) on 4 vCPUs (Intel Xeon).", "r²SCAN single point with band energies, 3 runs (12 atoms, 49 k-points): from 17 s (bands at 49 k-points) to 27 s (bands at 37 k-points) on 4 vCPUs (Intel Xeon), summing to 63 s.", "r²SCAN+SOC single point with band energies, 2 runs (12 atoms, 36 k-points): 4 s (bands at 11 k-points) and 16 s (with a search for the band edges over many further k-points) on 16 vCPUs.", "Together these used 17 vCPU-minutes."]}}